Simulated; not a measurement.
{"formula": "PuOsH5", "space_group": "Cmcm", "property": "band gap", "method": {"name": "HSE06, without phonons or spin–orbit coupling", "program": "dft", "known_error": "We have no test on such magnets, and in our tests on four magnetic dioxides of actinides HSE06 missed the measured gap by 0.3 eV on average."}, "notes": ["Whether the gap is direct is judged in the zone of the magnetic cell, which is twice as large as the crystal's primitive cell and folds its bands.", "Spin–orbit coupling, which is left out, splits the 5f bands of plutonium, and may change this gap markedly.", "The remaining notes are on the crystal's structure and ground state.", "A partly filled 5f shell has several states in r²SCAN, and a calculation can end in one that is up to 0.1 eV per atom above the lowest, with another gap and another ranking of the magnetic orders.", "r²SCAN puts the filled 5f levels of plutonium too high and the empty ones too low, so the real gap may be much wider than r²SCAN's.", "r²SCAN can choose the wrong magnetic order, or give one to a crystal that really has none."], "caution": "The crystal's structure or ground state is in some doubt; see the notes after the results.", "values": {"band_gap_eV": 2.31, "gap_type": "direct", "least_direct_gap_eV": 2.31, "band_gap_with_spin_orbit_eV": null}, "structure": {"cell": {"a": 4.897, "b": 8.373, "c": 6.261}, "sites": [["Pu", "4c", 0, 0.343, 0.25], ["Os", "4a", 0, 0, 0], ["H", "4c", 0, 0.8938, 0.25], ["H", "16h", 0.2429, 0.374, 0.5684]], "relaxed_in": "r²SCAN", "starting_structure": "a guess, made by putting other elements into another crystal's structure, and relaxing or resizing it with learned potentials"}, "ground_state": {"method": "r²SCAN", "program": "dft", "energy_above_hull_meV_per_atom": 0, "band_gap_eV": 0.54, "band_gap_with_spin_orbit_eV": 0.44, "magnetic_order": "antiferromagnetic", "kind_of_order_is_decided_in_this_method": false}, "notes_on_the_results": {"notes": ["HSE06 with spin–orbit coupling isn't set up here for magnets. The change that the coupling makes in r²SCAN would leave a gap of 2.21 eV, but what it does to this partly filled shell there needn't hold in HSE06.", "The remaining notes are on the crystal's structure and ground state.", "The ground state's moments on plutonium are the spins alone, without the orbital moments that spin–orbit coupling brings. The real moments on plutonium, and their order, may be quite different, or they may vanish.", "A run with spin–orbit coupling can settle in several states, so it was started both afresh and from the saved density of a run without the coupling. The start from the density gives the values with the coupling, since it ended 182 meV per Pu atom below the fresh start, which had no gap, or one under 0.05 eV. These starts can't rule out a still lower state. Each run that read the density was on the DFT code, and its time includes a repeat of the run that saved it."]}, "run_times": {"this_property": ["HSE06 single point with band energies, 2 runs (28 atoms, 32 k-points, bands at 1 k-point, spin-polarised): 4.2 to 4.7 min each on 16 vCPUs (Intel Xeon).", "PBEsol+U single point, 2 runs (28 atoms, 12 k-points, spin-polarised): 11 to 12 s each on 4 vCPUs (Intel Xeon).", "PBEsol+U search for the lowest filling of the orbitals (28 atoms, 12 k-points, spin-polarised, light settings): 99 s on 4 vCPUs (Intel Xeon).", "Together these used 2.5 vCPU-hours."]}}